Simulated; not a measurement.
{"formula": "Tl2Hg3S4", "space_group": "C2/c", "property": "relaxed structure and ground state", "method": {"name": "r²SCAN+rVV10", "program": "dft", "spin_orbit_shift_from": {"band gap": "r²SCAN+rVV10+SOC", "formation energy": "r²SCAN+rVV10+SOC"}, "in_general": "The crystal is relaxed with density functional theory in a plane-wave PAW code, using r²SCAN+rVV10, with spin. That is r²SCAN, a meta-GGA functional, with the nonlocal rVV10 term for dispersion forces. DFT starts from a learned potential's guess (PET-MAD or PET-OMat) where that lies near the starting structure, and from the starting structure too where the guess goes far. A few collinear magnetic orders are tried wherever a moment survives, and the relaxation keeps the starting symmetry unless such an order lowers it. All this is at 0 K, for perfectly ordered crystals, without zero-point energy, spin–orbit coupling or a Hubbard U."}, "structure": {"cell": {"a": 11.538, "b": 6.734, "c": 12.999, "beta": 114.91}, "sites": [["Tl", "8f", 0.1744, 0.0786, 0.0499], ["Hg", "4e", 0, 0.125, 0.25], ["Hg", "8f", 0.059, 0.3869, 0.6527], ["S", "8f", 0.0888, 0.3516, 0.4265], ["S", "8f", 0.1804, 0.1117, 0.7556]], "relaxed_in": "r²SCAN+rVV10", "starting_structure": "a measured one from the Crystallography Open Database", "before_relaxation": {"space_group": "C2/c", "cell": {"a": 11.493, "b": 6.695, "c": 12.937, "beta": 114.98}, "sites": [["Tl", "8f", 0.174, 0.0785, 0.0494], ["Hg", "4e", 0, 0.1252, 0.25], ["Hg", "8f", 0.0616, 0.3869, 0.6522], ["S", "8f", 0.0871, 0.3527, 0.4256], ["S", "8f", 0.1787, 0.1093, 0.7566]]}}, "values": {"volume_Å3_per_atom": 25.45, "density_g_per_cm3": 8.26, "formation_energy_eV_per_atom": -0.31, "cohesive_energy_eV_per_atom": 2.45, "band_gap_eV": 1.77, "least_direct_gap_eV": 1.98, "formation_energy_with_spin_orbit_eV_per_atom": -0.288, "band_gap_with_spin_orbit_eV": 1.76, "magnetic_order": "none"}, "measured": ["Measured at an unlisted temperature: a = 11.493 Å, b = 6.695 Å, c = 12.937 Å and β = 114.98° (Johnsen et al., Chemistry of Materials, 2011; COD 4000817). The relaxed volume is 1.5% larger. In the measured cell, the relaxed fractional coordinates put every atom within 0.04 Å of its measured place."], "notes_on_the_results": {"notes": ["Relaxed Tl₂Hg₃S₄: space group C2/c, 18 atoms in the primitive cell, 25.45 Å³ per atom, 8.26 g/cm³", "Neighbours: Tl has 4 S at 2.94 to 3.26 Å, 1 Tl at 3.46 Å and 1 Hg at 3.54 Å [TlS₄, all to one side, with angles of 71 to 158°; 1 more S at 3.67 Å]. Hg1 has 4 S (2 at 2.58 and 2 at 2.60 Å) [HgS₄ tetrahedron, angles 104 to 114°]. Hg2 has 4 S (2 at 2.36 to 2.37 and 2 at 3.11 to 3.12 Å, the nearest two 167° apart), 1 Hg at 3.34 Å and 1 Tl at 3.54 Å [HgS₄, with angles of 85 to 167°]. S1 has 3 Hg (1 at 2.36, 1 at 2.58 and 1 at 3.11 Å, the nearest two 96° apart) and 2 Tl at 3.03 and 3.26 Å. S2 has 3 Hg (1 at 2.37, 1 at 2.60 and 1 at 3.12 Å, the nearest two 101° apart) and 2 Tl at 2.94 and 3.16 Å.", "Formation energy: −0.310 eV per atom, from hcp Tl (space group P6_3/mmc), solid Hg (space group R-3m) and orthorhombic S₈ (space group Fddd).", "Magnetism: no moments survive from a start with parallel spins.", "Band gap (r²SCAN+rVV10): 1.77 eV, indirect, from a point near k = (0.73, 0.4, −0.24) to Γ. The least direct gap is 1.98 eV, at the zone-boundary point k = (0.5, 0.5, 0). Here k is in the reciprocal axes of the conventional cell.", "Band gap in r²SCAN+rVV10, with spin–orbit coupling: 1.76 eV, against 1.77 eV without it. With it the least direct gap is 1.85 eV.", "In r²SCAN+rVV10 the coupling raises the formation energy by 0.022 eV per atom, to −0.288."]}, "run_times": {"this_calculation": ["r²SCAN+rVV10 single point, 2 runs (18 atoms): 10 s (15 k-points) and 40 s (24 k-points, spin-polarised) on 4 vCPUs (Intel Xeon).", "r²SCAN+rVV10 relaxation (18 atoms, 24 k-points, 8 steps): 36 s on 4 vCPUs (Intel Xeon 6975P-C).", "r²SCAN+rVV10 relaxation (18 atoms, 96 k-points, 2 steps): 3 s on one H100 GPU.", "r²SCAN+rVV10 single point with band energies, 4 runs (18 atoms, 24 k-points): from 12 s to 44 s (both of those: bands at 17 k-points) on 4 vCPUs, summing to 1.7 min.", "r²SCAN+rVV10+SOC single point with band energies (18 atoms, 15 k-points, bands at 13 k-points): 44 s on 4 vCPUs (Intel Xeon Platinum 8488C).", "Together these used 16 vCPU-minutes and 3 s of an H100."]}}